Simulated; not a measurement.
{"formula": "ZrRuAl", "space_group": "Pnma", "property": "Mössbauer parameters", "of": {"nucleus": "99Ru"}, "method": {"name": "r²SCAN", "program": "dft", "known_error": "In our tests its isomer shifts missed 11 measured ones by 0.06 mm/s on average, of a range of 1.9."}, "notes": ["The parameters are for atoms at rest. Velocities are for the γ ray of 89.4 keV. The coupling is eQVzz, for the excited level's tabulated quadrupole moment Q of +231 mb (Stone, IAEA, INDC(NDS)-0833, 2021).", "The isomer shift is against Ru metal, from the density at the nucleus by a straight line that is fitted to the measured shifts of 11 sites. Four of those are complex ions, which we calculated in salts of our own choice. We haven't compared this nucleus's calculated couplings with measured ones."], "structure": {"cell": {"a": 6.315, "b": 4.215, "c": 7.689}, "sites": [["Zr", "4c", 0.033, 0.25, 0.1767], ["Ru", "4c", 0.2471, 0.25, 0.8749], ["Al", "4c", 0.1427, 0.25, 0.5545]], "relaxed_in": "r²SCAN", "starting_structure": "a calculated one from the Alexandria database"}, "values": {"sites": {"Ru": {"isomer_shift_mm_per_s": 0.06, "quadrupole_coupling_mm_per_s": 0.71, "Vzz_1e21_V_per_m2": 9.12, "asymmetry": 0.58, "Vzz_axis": "at 82° to its shortest bond (to Al)"}}}, "ground_state": {"method": "r²SCAN", "program": "dft", "energy_above_hull_meV_per_atom": 79, "magnetic_order": "none"}, "notes_on_the_results": {"notes": ["By Löwdin's projections, Ru's d orbitals hold 7.59 electrons, and dxy + dx²−y² − (dxz + dyz)/2 − dz² is +0.02, with z along the axis of Vzz. These counts move charge from anions to cations, so they compare only between sites with like neighbours, and to about 0.03 electron. A positive imbalance makes Vzz more positive, but uneven p orbitals, which aren't counted, often outweigh it."]}, "run_times": {"this_property": ["r²SCAN single point with electric field gradients (12 atoms, 910 k-points): 27 s on 16 vCPUs (Intel Xeon).", "r²SCAN single point with electric field gradients (12 atoms, 420 k-points): 26 s on 4 vCPUs (Intel Xeon).", "r²SCAN single point (12 atoms, 420 k-points): 56 s on 4 vCPUs (Intel Xeon).", "Together these used 13 vCPU-minutes."]}}